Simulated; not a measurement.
{"formula": "ZrVP", "space_group": "Pnma", "property": "electron–phonon coupling and superconductivity", "method": {"name": "Harmonic phonons and their coupling to the electrons by linear response in r²SCAN, without spin–orbit coupling, and then the isotropic Eliashberg equations, with an assumed μ* of 0.13, the conventional value (arXiv:cond-mat/9604124), which we take at the phonons' root mean square energy", "program": "dft", "known_error": "In our tests on 39 superconductors it gave 0.3 to 5.5 times the measured transition temperature, and typically 1.3 times, on 20 its λ was typically 1.5 times the value inferred from experiment, and a few metals that hardly superconduct, or don't, got transitions of up to 12 K."}, "notes": ["The mesh of phonons stands for a supercell 12 Å wide. The electrons' smearing of 0.4 eV, with which the phonons were calculated, can hide a weak charge-density wave. For the sums over the Fermi surface, the phonons and their coupling were interpolated onto a much denser mesh.", "A transition temperature of zero means that none was found down to 0.1 K."], "caution": "Some of these results are doubtful; see the notes after them.", "values": {"electron_phonon_coupling_lambda": 0.32, "lambda_by_the_element_that_moves": {"Zr": 0.13, "V": 0.12, "P": 0.07}, "three_lowest_branches_share_of_lambda_percent": 12, "most_strongly_coupled_share_of_the_zone_that_gives_half_of_lambda_percent": 42, "superconducting_temperature_K": 0.0, "superconducting_temperature_at_other_mu_star_K": {"0.10": 0.23, "0.16": 0}, "superconducting_temperature_anisotropic_K": 0.0, "sommerfeld_coefficient_with_phonon_enhancement_mJ_per_K2_per_mol_of_formula_units": 4.0, "states_of_both_spins_at_fermi_level_per_eV_per_atom": 0.43, "plasma_energy_eV": 2.7, "root_mean_square_fermi_speed_1e6_m_per_s": 0.32, "coupling_weighted_logarithmic_mean_phonon_energy_meV": 27, "coupling_weighted_root_mean_square_phonon_energy_meV": 30, "lambda_times_mean_square_phonon_energy_meV2": 280, "phonon_energy_below_which_half_of_lambda_lies_meV": 27, "highest_phonon_energy_meV": 50}, "structure": {"cell": {"a": 6.612, "b": 3.51, "c": 7.9}, "sites": [["Zr", "4c", 0.0407, 0.25, 0.1691], ["V", "4c", 0.1283, 0.25, 0.5571], ["P", "4c", 0.2612, 0.25, 0.8634]], "relaxed_in": "r²SCAN", "starting_structure": "a calculated one from the Materials Project"}, "ground_state": {"method": "r²SCAN", "program": "dft", "energy_above_hull_meV_per_atom": 0, "magnetic_order": "none"}, "notes_on_the_results": {"notes": ["With an eighth of the points on the mesh for the Fermi surface, λ comes out 1% lower. The full mesh's density of states is within 3% of the converged one. The phonons' own mesh wasn't refined. At q = (0, 0, 0.5), q = (0, 0.5, 0.5), q = (0.5, 0, 0) and q = (0.5, 0.5, 0) in the reciprocal axes of the cell that is given, where a distortion would double the primitive cell, the phonons are merely interpolated, so an instability there could be missed."]}, "run_times": {"this_property": ["r²SCAN single point, 2 runs (12 atoms): 9 s (60 k-points) and 20 s (480 k-points) on 4 vCPUs (Intel Xeon).", "r²SCAN relaxation (12 atoms, 216 k-points, 3 steps): 35 s on 4 vCPUs (Intel Xeon Platinum 8488C).", "r²SCAN DFPT electron–phonon coupling with its ground state, Boltzmann resistivity and Eliashberg equations (12 atoms, 216 k-points, 8-point q-mesh, 4,096-point fine k- and q-mesh): 50 min on 60 vCPUs (Intel Xeon).", "Together these used 50 vCPU-hours."]}}